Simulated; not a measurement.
{"formula": "Ba2P2O7", "space_group": "Pnma", "property": "large polarons", "method": {"name": "r²SCAN, by Fröhlich's model and Feynman's solution of it, from the band masses, the Born charges and the vibrations at Γ", "program": "dft", "known_error": "In our tests on six simple semiconductors and halides, the electrons' coupling lay within 20% of the value that follows from measurements in five (listed by Devreese, arXiv:cond-mat/0004497) and was half of it in CuCl (whose measured phonon we took from memory), and holes, edges of d or f bands and compounds of Pb, Bi or Po weren't tested."}, "notes": ["Masses are in electron masses, at the polar phonons' energy from each band edge, and α is the Fröhlich coupling. The model leaves out short-range forces, which can trap a carrier whatever its α.", "The remaining notes are on the crystal's structure and ground state.", "The gap in r²SCAN is typically 20 to 30% too narrow, by our tests."], "caution": "Some of these results are doubtful; see the notes after them.", "values": {"electron_frohlich_coupling": 3.51, "electron_polaron_binding_meV": 165, "electron_polaron_mass_m_e": 1.2, "hole_frohlich_coupling": 10.4, "hole_polaron_binding_meV": null, "hole_polaron_mass_m_e": null, "mean_longitudinal_polar_phonon_meV": 45}, "structure": {"cell": {"a": 9.314, "b": 5.622, "c": 13.87}, "sites": [["Ba", "4c", 0.1389, 0.25, 0.0826], ["Ba", "4c", 0.1582, 0.25, 0.7545], ["P", "4c", 0.0472, 0.25, 0.3147], ["P", "4c", 0.2814, 0.25, 0.4569], ["O", "4c", 0.1173, 0.25, 0.4213], ["O", "4c", 0.2736, 0.25, 0.5666], ["O", "4c", 0.3865, 0.25, 0.1687], ["O", "8d", 0.0963, 0.0258, 0.2623], ["O", "8d", 0.1443, 0.5266, 0.919]], "relaxed_in": "r²SCAN", "starting_structure": "a measured one from the Crystallography Open Database"}, "ground_state": {"method": "r²SCAN", "program": "dft", "energy_above_hull_meV_per_atom": 0, "magnetic_order": "none"}, "notes_on_the_results": {"notes": ["ε∞ is 2.62 and ε₀ is 7.67, and 1/ε∞ − 1/ε₀, as a mean over directions, is 0.251. The longitudinal polar modes that screen most lie between 24 and 144 meV. One mean stands for them only roughly.", "Electrons, at Γ: the conductivity mass is 0.56, and α uses ⟨√m⟩² = 0.56. Summed over the polar modes, α is 3.51, and with a mean phonon of 45 meV the length √(ħ/2mω) is 12.3 Å. The polaron is bound by 165 meV, and its mass is 1.2.", "Holes, at Γ: the conductivity mass is 3.7, and α uses ⟨√m⟩² = 5.1, over 2 bands. Summed over the polar modes, α is 10.45, and with a mean phonon of 45 meV the length √(ħ/2mω) is 4.0 Å. The polaron is bound by 655 meV, and its mass is 2900. With the band's anisotropy, the coupling is taken to add to the polaron's mass as α = 14.93 would in a round band. The bands' mixing, which is left out, would make the polaron heavier. By direction and band, the masses run from about 1.9 to 190 or more, so one mass stands for them only roughly. The polaron's binding and mass count as no value, since so strongly coupled a carrier may well trap itself and hop, which a large polaron's model doesn't describe.", "The remaining notes are on the crystal's structure and ground state.", "Learned potentials relaxed some other structures of this formula and put them higher, and DFT didn't calculate them, so one may still be lower."]}, "run_times": {"this_property": ["r²SCAN DFPT Γ-point phonons, permittivity and Born charges with their ground state (44 atoms, 16 k-points, further k-points of its own for the field's response): 2.5 min on 16 vCPUs (AMD EPYC).", "r²SCAN single point with band energies (44 atoms, 16 k-points, bands at 56 k-points): 37 s on 16 vCPUs (AMD EPYC).", "Together these used 49 vCPU-minutes."]}}